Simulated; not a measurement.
{"formula": "SrF2", "space_group": "Fm-3m", "property": "orbital make-up of the electronic states", "method": {"name": "r²SCAN, with Löwdin's projections of the states", "program": "our DFT code", "known_error": "In our tests on 61 crystals, our DFT code and VASP agreed within 0.05 eV on a centre and 1 point on a share nine times in ten, but another choice of orbitals often changes a share by 10 to 60% of itself, and typically moves a centre by 0.1 eV, or by 0.3 for an early metal's d and 0.7 for a metal's p."}, "notes": ["Our DFT code projects the states on free atoms' orbitals, made orthogonal by Löwdin's method, and our own script averages over energy, so counts and shares are approximate.", "A shell's centre is the mean energy of the middle 80% of its filled states, over all its element's atoms, and its marks are the means around their 10% and 90% points. Its count includes its share of the bonds, so a formally empty shell has one too.", "What a shell has below the lowest energy that is counted, as in the 2s bands of N, O and F, is left out, so its count can be short.", "Energies are from the valence-band top, and states are counted down to −12 eV. A shell may have gaps between its marks, so its centre is a mean and needn't be a level. Weight in a distant band can pull a mark far out, and the centre too.", "The shares of the highest filled and the lowest empty state are means over any states that are degenerate with them. Those within 0.3 eV can differ, since a flatter band nearby can outweigh that state.", "The empty d shell of Sr is projected on for the shares, and not for the counts.", "The d shell of Sr is wide enough to take in part of the neighbours' states, so its weight in the filled states can be too high.", "The remaining notes are on the crystal's structure and ground state.", "The gap of a halide in r²SCAN is typically 25 to 35% too narrow, by our tests."], "caution": "Some of these results are doubtful; see the notes after them.", "values": {"filled_shells": {"F 2p": {"electrons_per_atom": 5.8, "centre_eV": -0.77, "lower_mark_eV": -1.5, "upper_mark_eV": -0.1}}, "shares_within_0.3_eV_of_the_valence_band_top_percent": {"F 2p": 98, "Sr 4d": 1, "the rest": 1}, "shares_within_0.3_eV_of_the_conduction_band_bottom_percent": {"F 2p": 1, "the rest": 98}, "shares_of_the_highest_filled_state_percent": {"F 2p": 100}, "shares_of_the_lowest_empty_state_percent": {"the rest": 100}}, "structure": {"cell": {"a": 5.791}, "sites": [["Sr", "4a", 0, 0, 0], ["F", "8c", 0.25, 0.25, 0.25]], "relaxed_in": "r²SCAN", "starting_structure": "a calculated one from the Open Quantum Materials Database"}, "ground_state": {"method": "r²SCAN", "program": "our DFT code", "energy_above_hull_meV_per_atom": 0, "magnetic_order": "none"}, "notes_on_the_results": {"notes": ["The rest of the states lies in shells that aren't named, such as most elements' outer s, or in no orbital, as between the atoms. At the conduction-band bottom it is so large that the named shells are a poor description. Most metals' empty p shells aren't projected on, so their neighbours' counts and shares take in part of that weight.", "The remaining notes are on the crystal's structure and ground state.", "The crystal's relaxation began in space group Pnnm with 6 atoms in the primitive cell, and ended within 0.03 Å of the higher symmetry of space group Fm-3m."]}, "run_times": {"this_property": ["Our DFT code, r²SCAN single point with density of states, 2 runs (3 atoms, 9×9×9 k-mesh, 19×19×19 k-mesh for the density of states): 8 to 10 s each on 4 vCPUs (Intel Xeon).", "Of these, the runs added for the analysis of the shells (methods run: r²SCAN) used 32 vCPU-seconds.", "Of these, the runs added for the analysis of the band edges (methods run: r²SCAN) used 40 vCPU-seconds.", "A calculation may also rest on runs that weren't added for it."]}}